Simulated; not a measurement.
{"formula": "CaZn2Ga4", "space_group": "C2/m", "property": "Bader charges", "method": {"name": "r²SCAN, with Bader's analysis of the density", "program": "our DFT code", "known_error": "In our tests on over 100 crystals, our DFT code's and VASP's mean charges of an element differed by 0.01 e in the median, and by about 0.3 e at most, in perchlorates, where our DFT code's match a calculation with all the electrons."}, "notes": ["A Bader charge is not an oxidation state: in a salt it's usually smaller, and in an alloy it also counts how the atoms share the space.", "Our own script averages the atoms' charges, and gives any maximum of the density on a bond between two like atoms of a non-metal or metalloid to those atoms.", "Electrons between the atoms, as in an electride, count as an atom's unless the density has a maximum there."], "structure": {"cell": {"a": 9.643, "b": 6.541, "c": 4.679, "beta": 118.8}, "sites": [["Ca", "2a", 0, 0, 0], ["Zn", "4i", 0.4597, 0, 0.2081], ["Ga", "8j", 0.199, 0.1952, 0.693]], "relaxed_in": "r²SCAN", "starting_structure": "a calculated one from the Alexandria database"}, "values": {"mean_charges_e": {"Ca": 1.36, "Zn": -0.08, "Ga": -0.3}, "mean_basin_volumes_Å3": {"Ca": 13.9, "Zn": 16.8, "Ga": 20.4}}, "ground_state": {"method": "r²SCAN", "program": "our DFT code", "energy_above_hull_meV_per_atom": 90, "magnetic_order": "none"}, "run_times": {"this_property": ["Our DFT code, r²SCAN single point with Bader charges (7 atoms, 702 k-points): 9 s on 16 vCPUs (Intel Xeon)."]}}